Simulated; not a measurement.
{"formula": "Rb2CuCl4", "space_group": "Cmce", "property": "relaxed structure and formation energy", "method": {"name": "r²SCAN+rVV10", "program": "dft", "known_error": "On compounds with a large volume per atom in our tests, it missed measured formation enthalpies by 0.06 eV per atom and volumes by 1.7% on average. Its competing phases and elements may have used any of our builds. Put on one zero, their energies agreed within 0.13 meV per atom in nine of ten, but about one magnetic run in fifty ended in another state."}, "notes": ["A learned potential took the relaxation's first steps, and DFT finished it. No distortion of lower symmetry was looked for, except any that an order of spins or orbitals brings, so the crystal may be unstable against one.", "The hull is built from a list of measured and predicted phases of these elements, in the same method. Most of those were relaxed by a learned potential and then loosely by DFT, which in a few left the potential's cell as it was.", "In our tests the cohesive energies of 22 transition metals missed by 0.4 eV per atom on average, and a compound carries its elements' errors in proportion.", "A label such as Cl1 counts that element's sites, in the structure's order.", "The formation energy is relative to bcc Rb, fcc Cu and Cl₂ molecules.", "Without a U, the gap in r²SCAN+rVV10 of a compound with moments on an open d shell can be several times too narrow.", "r²SCAN+rVV10 can choose the wrong magnetic order, or give one to a crystal that really has none."], "caution": "Some of these results are doubtful; see the notes after them.", "structure": {"cell": {"a": 15.575, "b": 7.033, "c": 7.034}, "sites": [["Rb", "8d", 0.3603, 0, 0], ["Cu", "4a", 0, 0, 0], ["Cl", "8d", 0.1518, 0, 0], ["Cl", "8f", 0, 0.2285, 0.2285]], "relaxed_in": "r²SCAN+rVV10", "before_relaxation": {"source": "a measured one from the Crystallography Open Database", "space_group": "Cmce", "cell": {"a": 15.534, "b": 7.197, "c": 7.187}, "sites": [["Rb", "8d", 0.3584, 0, 0], ["Cu", "4a", 0, 0, 0], ["Cl", "8d", 0.1496, 0, 0], ["Cl", "8f", 0, 0.234, 0.232]]}}, "values": {"formation_energy_eV_per_atom": -1.693, "energy_above_hull_meV_per_atom": 0, "cohesive_energy_eV_per_atom": 3.27, "band_gap_eV": 0.67, "gap_is_direct": false, "least_direct_gap_eV": 1.15, "density_g_per_cm3": 3.24, "volume_Å3_per_atom": 27.52, "magnetic_order": "ferromagnetic", "kind_of_order_is_decided_in_this_method": false, "net_moment_μB_per_formula_unit": 1.0, "dimensions_of_bonding": 3, "is_polar": false, "nearest_neighbours_Å": {"Cu–Cl": 2.27, "Rb–Cl": 3.25}, "neighbours": {"Rb": "9 Cl (1 at 3.25, 4 at 3.31 and 4 at 3.52 Å)", "Cu": "6 Cl (2 at 2.27, 2 at 2.36 and 2 at 2.70 Å) [CuCl₆ octahedron, uneven bonds]", "Cl1": "1 Cu at 2.36 Å and 5 Rb (1 at 3.25 and 4 at 3.52 Å)", "Cl2": "2 Cu at 2.27 and 2.70 Å (180° apart) and 4 Rb at 3.31 Å"}, "lowest_mixture_of_other_formulas": [{"formula": "RbCuCl3", "space_group": "I4/mcm", "share_of_atoms": 0.714, "formation_energy_eV_per_atom": -1.451, "structure_is_from": "the Materials Project"}, {"formula": "RbCl", "space_group": "Pm-3m", "share_of_atoms": 0.286, "formation_energy_eV_per_atom": -2.282, "structure_is_from": "the Materials Project"}], "energy_above_that_mixture_meV_per_atom": -4}, "measured": ["Measured at an unlisted temperature: a = 15.534 Å, b = 7.197 Å and c = 7.187 Å (Witteveen et al., Materials Research Bulletin 9, 345, 1974; COD 1528214). The relaxed volume is 4.1% smaller. In the measured cell, the relaxed fractional coordinates put every atom within 0.05 Å of its measured place.", "Measured: volume 28.70 Å³/atom (diffraction)."], "notes_on_the_results": {"notes": ["Another state ties with parallel spins, which are shown by convention.", "Through its 6 Cl, Cu shares corners with 4 Cu (Cu–Cl–Cu 180°). That count leaves out Rb.", "The RbCl in the mixture lies 5 meV per atom below its usual form, which is in space group Fm-3m (COD 9009736).", "Another structure of this formula, one from the Materials Project in space group I4/mmm, lies 13 meV per atom above the crystal.", "The relaxed crystal is itself among the listed phases, one from the Materials Project, and the Materials Project or the COD lists a sample in its space group.", "The magnetic order is undecided, since the lowest states are too close to rank with confidence.", "The band gap runs from the top of the valence bands at the zone-boundary point k = (1, 0, 0) in the majority spin to the bottom of the conduction bands at a point near k = (0, 0.53, 0) in the other. The least direct gap within one spin lies at a point near k = (1, 0.39, 0). Here k is in the reciprocal axes of the conventional cell."]}, "run_times": {"relaxation_and_ground_state": ["r²SCAN+rVV10 single point, 4 runs (14 atoms): from 11 s (48 k-points, light settings) to 23 s (36 k-points, spin-polarised) on 4 vCPUs (AMD EPYC), summing to 68 s.", "r²SCAN+rVV10 single point, 12 runs (spin-polarised): from 5 s (14 atoms, 4×4×4 k-mesh, light settings) to 29 s (56 atoms, 16 k-points, light settings) on 16 vCPUs (AMD EPYC), summing to 2.9 min.", "r²SCAN+rVV10 relaxation (14 atoms, 75 k-points, spin-polarised, 7 steps): 14 s on 16 vCPUs (AMD EPYC).", "r²SCAN+rVV10 single point with band energies, 5 runs (14 atoms, 120 k-points, spin-polarised): from 9 s (bands at 22 k-points) to 18 s (bands at 64 k-points) on 16 vCPUs (AMD EPYC), summing to 62 s.", "Together these used 71 vCPU-minutes."]}}